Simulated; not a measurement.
{"property": "how strain changes a hop's barrier", "host": "monoclinic HfO2", "formula": "HfO2", "defect": "an interstitial Co", "symbol": "Co_i", "method": "Plane-wave PAW DFT, in a supercell of 144 sites with one k-point away from Γ, Gaussian smearing of 0.01 eV and no symmetry, at 0 K and without vibrations, dispersion or spin–orbit coupling. The starts are the lowest form and the highest saddle of the lowest path for long-range travel that a search with elastic bands had found in r²SCAN, without strain and with an older build. r²SCAN relaxed the atoms to 0.005 eV/Å without strain, and to 0.01 at each strain of the series. The saddle, to twice those forces, came from a minimum-mode search that tested its curvature and order once but not its ends, and was mostly followed by relaxations across that mode and our own Newton steps along it. HSE06 and PBEsol each moved the atoms again, without strain. Each method has its own lattice and elastic constants, and its cutoff's middle is 570 eV in r²SCAN, 510 eV in HSE06 and 510 eV in PBEsol. Each relaxed cell was searched for lower electronic states, with an open shell's net spin held. A strained one starts from the unstrained structure and magnetic order, so another form may come lower under strain. Dipoles come from the stress less the perfect supercell's, averaged over the defect's own symmetry.", "known_error": "This kind missed its check against measurements. The main methods missed five measured migration volumes, all small, by 93% of their mean size on average. Only one was in a host with a gap, germanium, where r²SCAN has the right sign but over twice the size. No saddle's anisotropy was checked. A migration volume can depend on the supercell's size, mostly in oxides and Ge. In r²SCAN a larger supercell changed 13 of 77 migration volumes by over 10% and 0.5 Å³, with a median of 19% among those. Ten of them were among the 32 in oxides, and two among the five in Ge.", "definitions": "Strain and stress are positive in tension. The conventional cell's a lies along x and its b in the plane of x and y, and tensors are listed as xx, yy, zz, yz, xz and xy. The elastic dipole is minus the formation energy's slope in the strain, with the atoms' chemical potentials fixed. The relaxation volume is that energy's slope in the pressure, where 1 Å³ is 6.24 meV/GPa. It's the crystal's change of volume at a fixed number of sites. An atom's listed neighbours are only its nearest, and may leave out bonds that are over about a tenth longer. The barrier is the saddle's energy over the lowest form's, which needn't lie beside it, and leaves out the defect's formation. The migration dipole is the saddle's less the mean over the lowest form's orientations, and a positive migration volume means that pressure raises the barrier. Under biaxial strain the crystal is a film on the named plane with a free face, and under uniaxial stress a bar along the named direction with free sides, both by linear elasticity.", "notes": ["Another form lay within 0.15 eV of the lowest, and could fall below it under strain.", "This charge needn't be the stable one at a given Fermi level.", "Without strain, one such path runs only within one plane, or any equivalent one, and the search found none as low that spreads further.", "All the methods share a supercell and k-point that needn't have the host's symmetry. Where an unpaired electron has nearly equal orbitals to choose from, that can pick one or turn the dipole."], "host_crystal": {"space_group": "P2_1/c", "a_b_c_Å": {"r²SCAN": [5.113, 5.182, 5.295], "HSE06": [5.127, 5.174, 5.302], "PBEsol": [5.096, 5.177, 5.271]}, "β_in_r²SCAN_degrees": 99.5, "volume_per_atom_Å3": {"r²SCAN": 11.53, "HSE06": 11.56, "PBEsol": 11.43}, "bulk_modulus_GPa": {"r²SCAN": 195, "HSE06": 209, "PBEsol": 185}, "elastic_constants_in_r²SCAN_GPa": {"C11": 346, "C12": 180, "C13": 97, "C15": 48, "C22": 431, "C23": 173, "C25": -9, "C33": 280, "C35": 8, "C44": 96, "C46": -11, "C55": 100, "C66": 142}, "band_gap_eV": {"r²SCAN": 4.59, "HSE06": 5.72, "PBEsol": 3.97}, "gap_under_pressure_meV_per_GPa": {"r²SCAN": 5.4, "HSE06": 0.4, "PBEsol": 9.3}}, "lowest_form": {"charge": 0, "net_spin_μB": 1, "structure_in_r²SCAN": {"point_group_within_0.04_Å": "1", "in_words": "One Co lies between the sites, with 4 O at 1.91 to 2.15 Å and 4 Hf at 2.58 to 2.73 Å. The largest moments, in μB, are 1.25 on Co.", "nearest_atoms_Å": ["Co 0.00 0.00 0.00", "O -0.86 1.37 1.02", "O 1.49 -0.86 -0.95", "O -1.39 -1.46 0.08", "O 1.03 -0.94 1.64", "Hf 0.44 -2.53 0.27", "Hf 0.93 0.67 -2.39", "Hf -2.56 0.18 0.73", "Hf 2.63 0.23 0.68"]}, "Bader_charges_and_volumes_in_r²SCAN": "Co +0.41 e and 10.6 Å³; the perfect host's Hf +2.73 e and 9.8 Å³; the perfect host's O -1.36 e and 12.4 Å³", "elastic_dipole_eV": {"r²SCAN": [6.6, 10.9, 4.7, -2.7, -3.2, 3.3], "HSE06": [7.1, 10.8, 5.9, -2.5, -3.4, 3.6], "PBEsol": [6.1, 9.7, 4.7, -2.3, -2.6, 3.0]}, "relaxation_volume_Å3": {"r²SCAN": 5.5, "HSE06": 5.8, "PBEsol": 5.5}}, "saddle": {"charge": 0, "net_spin_μB": 1, "structure_in_r²SCAN": {"point_group_within_0.04_Å": "1", "in_words": "One Co lies between the sites, with 4 O at 1.83 to 2.09 Å, 2 Hf at 2.27 to 2.38 Å and 1 Hf at 2.58 Å. The host's other largest moves are O by 0.50 Å. The largest moments, in μB, are 1.03 on Co.", "nearest_atoms_Å": ["Co 0.00 0.00 0.00", "O 1.74 -0.54 0.10", "O -1.10 -0.68 -1.47", "O -1.53 0.35 1.24", "O -0.52 1.98 -0.41", "Hf 0.28 1.50 1.67", "Hf 0.75 -1.86 -1.28", "Hf -2.29 0.93 -0.73"]}, "Bader_charges_and_volumes_in_r²SCAN": "Co +0.45 e and 10.9 Å³", "elastic_dipole_eV": {"r²SCAN": [19.1, 21.7, 15.9, 7.1, 2.3, -4.0], "HSE06": [19.1, 21.8, 16.3, 7.5, 1.9, -4.1], "PBEsol": [17.1, 20.2, 14.9, 7.1, 2.3, -3.6]}, "relaxation_volume_Å3": {"r²SCAN": 14.0, "HSE06": 13.7, "PBEsol": 13.5}}, "hop": {"largest_moves_between_its_ends": "Co by (0.4, 1.8, -2.6) Å", "barrier_eV": {"r²SCAN": 2.14, "HSE06": 2.19, "PBEsol": 2.14}, "migration_dipole_eV": {"r²SCAN": [12.5, 10.8, 11.2, 7.1, 5.5, -4.0], "HSE06": [11.9, 11.0, 10.5, 7.5, 5.3, -4.1], "PBEsol": [11.0, 10.5, 10.2, 7.1, 4.9, -3.6]}, "migration_volume_Å3": {"r²SCAN": 8.6, "HSE06": 7.8, "PBEsol": 8.0}, "slopes_of_the_barrier": {"meV_per_%_of_biaxial_strain": {"(0 0 1)": {"r²SCAN": -110, "HSE06": -115, "PBEsol": -106}}, "meV_per_%_of_strain_under_uniaxial_stress": {"[1 0 0]": {"r²SCAN": -45, "HSE06": -39, "PBEsol": -34}}}, "classical_rates_with_an_assumed_prefactor_of_1e13_per_s": {"at_400_°C": {"log10_of_hops_per_s": {"r²SCAN": -3.1, "HSE06": -3.4, "PBEsol": -3.0}, "factor_at_1_GPa_of_pressure": {"r²SCAN": 0.4, "HSE06": 0.43, "PBEsol": 0.42}, "range_of_the_methods_in_decades": 0.4}, "at_1000_°C": {"log10_of_hops_per_s": {"r²SCAN": 4.5, "HSE06": 4.3, "PBEsol": 4.5}, "factor_at_1_GPa_of_pressure": {"r²SCAN": 0.61, "HSE06": 0.64, "PBEsol": 0.63}, "range_of_the_methods_in_decades": 0.2}}}, "agreement_of_the_methods": "Each of the defect's volumes and slopes has 3 methods. Of the 5 that aren't close to zero, they agree on every sign, and their range is a median 8% of the largest size.", "series_in_r²SCAN": {"hydrostatic_pressure": {"volume_change_%": [-1.5, 0.0, 1.5], "pressure_GPa": [2.81, 0.0, -3.03], "lowest_form": {"change_in_formation_energy_meV": [99, 0, -104], "mean_distance_from_Co_to_its_3_nearest_O_Å": [1.956, 1.963, 1.973]}, "saddle": {"change_in_formation_energy_meV": [255, 0, -260], "mean_distance_from_Co_to_its_3_nearest_O_Å": [1.927, 1.927, 1.926]}, "barrier_eV": [2.301, 2.145, 1.988]}, "biaxial_strain_on_(0 0 1)": {"strain_%": [-2.0, -1.0, 0.0, 1.0, 2.0], "stress_GPa": [-8.93, -4.41, 0.0, 4.25, 8.31], "volume_change_per_unit_strain": 1.05, "lowest_form": {"change_in_formation_energy_meV": [238, 135, 0, -142, -285], "mean_distance_from_Co_to_its_3_nearest_O_Å": [1.984, 1.964, 1.963, 1.967, 1.975]}, "saddle": {"change_in_formation_energy_meV": [490, 247, 0, -253, -512], "mean_distance_from_Co_to_its_3_nearest_O_Å": [1.919, 1.922, 1.927, 1.931, 1.936]}, "barrier_eV": [2.397, 2.257, 2.145, 2.034, 1.918]}, "uniaxial_stress_along_[1 0 0]": {"strain_%": [-1.0, 0.0, 1.0], "stress_GPa": [-2.36, 0.0, 2.48], "volume_change_per_unit_strain": 0.52, "lowest_form": {"change_in_formation_energy_meV": [36, 0, -35], "mean_distance_from_Co_to_its_3_nearest_O_Å": [1.958, 1.963, 1.968]}, "saddle": {"change_in_formation_energy_meV": [72, 0, -88], "mean_distance_from_Co_to_its_3_nearest_O_Å": [1.931, 1.927, 1.922]}, "barrier_eV": [2.181, 2.145, 2.091]}}, "run_times": ["r²SCAN relaxation and search for lower states of the perfect supercell, in the DFT code (144 atoms): 178 s on 16 vCPUs (AMD EPYC).", "r²SCAN relaxation and search for lower states, in the DFT code (145 atoms): 291 s on 16 vCPUs (AMD EPYC).", "r²SCAN relaxations and searches for lower states under strain of the perfect supercell, in the DFT code, 3 runs (144 atoms): 237 to 475 s each on 16 vCPUs (AMD EPYC).", "r²SCAN relaxations and searches for lower states under strain, in the DFT code (145 atoms): 2,592 s on 16 vCPUs (AMD EPYC).", "r²SCAN saddle search and search for lower states, in the DFT code (145 atoms): 2,048 s on 16 vCPUs (AMD EPYC).", "r²SCAN saddle searches and searches for lower states under strain, in the DFT code (145 atoms): 2,469 s on 16 vCPUs (AMD EPYC).", "HSE06 relaxation and search for lower states of the perfect supercell, in the DFT code (144 atoms): 42 s on one H200.", "HSE06 relaxation and search for lower states, in the DFT code (145 atoms): 44 s on one H200.", "HSE06 saddle search and search for lower states, in the DFT code (145 atoms): 71 s on one H200.", "PBEsol relaxation and search for lower states of the perfect supercell, in the DFT code (144 atoms): 105 s on 8 vCPUs (AMD EPYC).", "PBEsol relaxation and search for lower states, in the DFT code (145 atoms): 592 s on 8 vCPUs (Intel Xeon).", "PBEsol saddle search and search for lower states, in the DFT code (145 atoms): 888 s on 8 vCPUs (Intel Xeon)."]}